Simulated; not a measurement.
{"formula": "Ag3Cd4F12", "space_group": "Im-3", "property": "relaxed structure and formation energy", "method": {"name": "r²SCAN", "program": "dft", "known_error": "On oxides and halides in our tests, it missed measured formation enthalpies by 0.07 eV per atom and volumes by 1% on average. Its competing phases and elements may have used any of our builds. Put on one zero, their energies agreed within 0.13 meV per atom in nine of ten, but about one magnetic run in fifty ended in another state."}, "notes": ["A learned potential took the relaxation's first steps, and DFT finished it. No distortion of lower symmetry was looked for, except any that an order of spins or orbitals brings, so the crystal may be unstable against one.", "The hull is built from a list of measured and predicted phases of these elements, in the same method. Most of those were relaxed by a learned potential and then loosely by DFT, which in a few left the potential's cell as it was.", "In our tests the cohesive energies of 22 transition metals missed by 0.4 eV per atom on average, and a compound carries its elements' errors in proportion.", "The states at the Fermi level are averaged over about 0.1 eV.", "The formation energy is relative to fcc Ag, hcp Cd and F₂ molecules.", "Our list of phases has no other structure of this formula, so none was compared.", "Without a U, r²SCAN can turn an insulating oxide or halide with moments into a metal.", "r²SCAN can give a metal moments that are too large, or that the real one lacks, and can choose the wrong order."], "caution": "Some of these results are doubtful; see the notes after them.", "values": {"formation_energy_eV_per_atom": -1.975, "energy_above_hull_meV_per_atom": 58, "cohesive_energy_eV_per_atom": 3.21, "band_gap_eV": 0.0, "states_at_fermi_level_per_eV_per_atom": 0.76, "unenhanced_sommerfeld_coefficient_mJ_per_K2_per_mol_of_atoms": 1.8, "density_g_per_cm3": 5.55, "volume_Å3_per_atom": 15.76, "magnetic_order": "ferromagnetic", "kind_of_order_is_decided_in_this_method": false, "net_moment_μB_per_formula_unit": 1.0, "dimensions_of_bonding": 3, "is_polar": false, "nearest_neighbours_Å": {"Cd–F": 2.23, "Ag–F": 2.26}, "neighbours": {"Ag": "4 F at 2.26 Å [AgF₄ square]", "Cd": "6 F at 2.23 Å [CdF₆ octahedron, angles 85 to 95°]", "F": "2 Cd at 2.23 Å and 1 Ag at 2.26 Å"}, "shortest_distances_of_other_pairs_Å": {"Ag–Cd": 3.65}, "lowest_mixture_of_other_formulas": [{"formula": "CdF2", "space_group": "Fm-3m", "share_of_atoms": 0.632, "formation_energy_eV_per_atom": -2.495, "structure_is_from": "the Materials Project"}, {"formula": "Ag3F4", "space_group": "I-42d", "share_of_atoms": 0.368, "formation_energy_eV_per_atom": -1.241, "structure_is_by_analogy": true}], "energy_above_that_mixture_meV_per_atom": 58}, "structure": {"cell": {"a": 8.428}, "sites": [["Ag", "6b", 0, 0.5, 0.5], ["Cd", "8c", 0.25, 0.25, 0.25], ["F", "24g", 0, 0.1947, 0.3151]], "relaxed_in": "r²SCAN", "before_relaxation": {"source": "a calculated one from the Alexandria database", "space_group": "Im-3", "cell": {"a": 8.583}, "sites": [["Ag", "6b", 0, 0.5, 0.5], ["Cd", "8c", 0.25, 0.25, 0.25], ["F", "24g", 0, 0.1924, 0.3141]]}}, "notes_on_the_results": {"notes": ["Through its 4 F, Ag shares corners with 8 Cd. Through its 6 F, Cd shares corners with 6 Ag and 6 Cd (Cd–F–Cd 142°).", "The relaxed crystal is itself among the listed phases, one from Alexandria.", "The magnetic order is undecided, since the lowest states are too close to rank with confidence."]}, "run_times": {"relaxation_and_ground_state": ["The learned potential PET-MAD, first guess at the structure, which DFT may not use (19 atoms): 11 s on 4 vCPUs (Intel Xeon).", "r²SCAN single point, 4 runs (19 atoms): from 8 s (32 k-points, spin-polarised) to 10 s (108 k-points, spin-polarised, light settings) on 4 vCPUs, summing to 35 s.", "r²SCAN single point, 7 runs (spin-polarised): from 7 s (19 atoms, 7×7×7 k-mesh) to 7.6 min (38 atoms, 256 k-points) on 16 vCPUs, summing to 9.7 min.", "r²SCAN relaxation (19 atoms, 5×5×5 k-mesh, spin-polarised, 5 steps): 15 s on 16 vCPUs (Intel Xeon).", "r²SCAN single point with band energies, 2 runs (19 atoms, 8×8×8 k-mesh, spin-polarised): 10 s (bands at 2 k-points) and 12 s (bands at 59 k-points) on 16 vCPUs.", "Together these used 2.8 vCPU-hours."]}}